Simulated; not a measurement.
{"material": "amorphous Al₆₃La₃₇ oxide", "family": "amorphous high-κ oxides", "design": {"base": "Al", "second": "La", "second_percent": 37, "third": null, "third_percent": 0, "fourth": null, "fourth_percent": 0, "nitrogen": 0}, "nominal_atomic_percent": {"Al": 25.2, "La": 14.8, "O": 60.0}, "method": "One cell of this glass, which learned potentials quenched from the melt and DFT then relaxed. One cell's values scatter about the glass's. Springs kept the hot anions from pairing. So fast a quench leaves more disorder than a real glass has, and the composition may really crystallise or unmix. VASP then calculated the cells in r²SCAN+rVV10 at one k-point, without spin. A cell counts as relaxed if no force is over 0.15 eV/Å. A learned potential proposes how the ions follow a strain or a field, and directions in which it slides are pinned. That can leave one cell's modulus a fifth too high. The moduli are Voigt's averages, an upper bound. Neighbours are counted within 1.32 times the cation's usual distance to its three nearest anions, and their means are over the cations. The mean bond length averages each kind of bond's median. The formation energy is from the elements' crystals and molecules, whose runs had their own cutoff and k-meshes, with no correction. The electrons' responses are plain r²SCAN's. The spectrum is of independent electrons on a finer mesh, with the empty bands raised by HSE06's shift. Tauc's line is fitted where α is 30,000 to 200,000 per cm, and no gap is given where it ends well below the cells' lowest transitions. The index is at 633 nm, from ε∞ in a finite field, with that spectrum's dispersion.", "check_against_measurements": {"summary": "Against measurements on dense films and bulk glasses of oxides and oxynitrides, this method's mean error, and its root-mean-square error in a change, were: density 1% low and 5% (45 cases); Young's modulus 18% low and 21% (29 cases); index 1% high and 3% (34 cases); dielectric constant κ 3% low and 37% (76 cases); Tauc gap 13% low and 23% (31 cases, and 1 with no value). Over amorphous materials of all sorts, they were 1% high and 2% for 50 bond lengths, and 1% high and 13% for 53 coordination numbers. No formation energy or thermal conductivity was compared.", "properties": {"density": {"bar": "met", "least_change_taken_as_resolved": "12%"}, "Young's modulus": {"bar": "missed, with an error in a change of 21% (23% among films), against a bar of 11% and 64% for predicting no change", "least_change_taken_as_resolved": "26%"}, "refractive index": {"bar": "missed, with an error in a change of 4.1% among films, against a bar of 3.5% and 19% for predicting no change", "least_change_taken_as_resolved": "7%"}, "dielectric constant κ": {"bar": "missed, with an error in a change of 37% (45% among films), against a bar of 15% and 90% for predicting no change", "least_change_taken_as_resolved": "57%"}, "Tauc gap": {"bar": "missed, with an error in a change of 23%, against a bar of 9% and 39% for predicting no change", "least_change_taken_as_resolved": "26%"}, "mean bond length": {"bar": "missed, with an error in a change of 2.7% among films, against a bar of 2% and 22% for predicting no change", "least_change_taken_as_resolved": "4%"}, "mean coordination number": {"bar": "missed, with an error in a change of 13% (15% among films), against a bar of 10% and 69% for predicting no change", "least_change_taken_as_resolved": "17%"}}}, "atoms_in_the_cell": {"Al": 25, "La": 15, "O": 60}, "density_g_per_cm3": 4.538, "youngs_modulus_gpa": 88.151, "mean_coordination": 5.325, "mean_bond_length_angstrom": 2.135, "formation_energy_ev_per_atom": -3.445, "static_dielectric_constant": 14.188, "refractive_index": 1.829, "tauc_gap_ev": 5.941, "bulk_modulus_gpa": 86.511, "shear_modulus_gpa": 33.135, "electronic_dielectric_constant": 3.275, "hse06_gap_between_levels_at_gamma_ev": 5.131, "failures": [], "structure_from_the_learned_potential": {"cubic_cell_side_angstrom": 11.091, "positions_angstrom": {"Al": [[7.698, 4.393, 6.488], [8.655, 3.318, 10.445], [10.091, 8.3, 3.837], [7.367, 8.883, 5.484], [10.342, 3.584, 7.631], [1.156, 1.582, 5.661], [5.051, 9.738, 4.629], [7.333, 3.466, 4.196], [0.368, 10.932, 3.349], [2.849, 8.806, 2.766], [7.354, 6.798, 8.271], [1.399, 8.823, 8.892], [3.379, 9.278, 10.982], [2.574, 0.191, 8.022], [5.121, 4.814, 8.36], [2.673, 3.994, 4.454], [0.032, 2.647, 1.547], [9.16, 6.372, 10.432], [0.769, 5.85, 9.356], [7.266, 7.576, 2.72], [3.671, 6.464, 9.535], [1.479, 0.287, 10.97], [5.564, 9.846, 1.623], [6.148, 1.11, 3.306], [7.25, 8.879, 10.781]], "La": [[2.068, 7.189, 5.896], [9.062, 0.753, 5.522], [9.795, 0.408, 9.236], [5.971, 4.355, 0.884], [4.984, 9.027, 7.778], [9.835, 8.375, 7.21], [3.289, 1.627, 2.231], [1.885, 5.91, 1.852], [8.801, 0.535, 1.554], [5.02, 6.082, 4.335], [5.548, 0.96, 10.352], [10.913, 8.641, 0.712], [10.209, 5.172, 4.064], [4.756, 1.998, 6.299], [2.559, 3.14, 9.764]], "O": [[6.396, 8.286, 4.151], [0.347, 4.224, 2.19], [4.104, 4.092, 5.514], [4.597, 3.157, 8.394], [10.824, 1.329, 2.674], [8.907, 3.363, 3.561], [1.562, 0.94, 9.284], [4.257, 2.72, 0.319], [4.486, 9.466, 2.915], [9.418, 4.622, 6.535], [10.896, 6.329, 10.727], [3.445, 4.423, 2.893], [10.837, 11.0, 0.272], [0.558, 4.294, 8.597], [5.214, 9.528, 11.028], [6.592, 7.916, 9.385], [2.086, 2.343, 4.337], [6.032, 2.86, 3.186], [9.193, 2.891, 8.812], [2.509, 1.361, 6.753], [8.935, 10.643, 7.405], [8.99, 9.269, 5.063], [7.062, 8.95, 1.598], [4.827, 0.517, 4.301], [2.835, 8.149, 1.144], [10.208, 9.793, 2.804], [0.315, 0.151, 5.068], [1.06, 7.181, 8.244], [1.435, 5.145, 4.887], [3.459, 8.174, 9.533], [8.728, 7.911, 0.03], [8.233, 4.968, 10.881], [10.781, 9.347, 9.008], [7.102, 5.069, 4.944], [8.829, 7.148, 3.311], [3.236, 0.017, 0.403], [1.689, 9.592, 10.45], [9.018, 6.588, 8.69], [4.105, 8.628, 5.657], [2.316, 5.566, 10.224], [10.903, 2.265, 6.596], [7.327, 7.757, 6.815], [2.201, 9.641, 7.579], [7.733, 0.57, 3.629], [4.053, 6.141, 7.806], [7.148, 2.512, 10.904], [5.808, 0.496, 1.692], [9.782, 2.503, 0.418], [6.257, 10.175, 5.94], [4.336, 0.183, 8.356], [1.5, 2.037, 0.665], [0.226, 7.346, 2.639], [7.231, 2.727, 5.905], [2.92, 7.289, 3.664], [1.899, 10.288, 2.854], [6.76, 5.146, 7.803], [6.202, 6.222, 2.333], [7.768, 10.594, 10.509], [4.994, 5.394, 10.064], [11.013, 7.647, 5.271]]}}, "structure_relaxed_by_dft": {"cubic_cell_side_angstrom": 11.081, "positions_angstrom": {"Al": [[7.693, 4.4, 6.484], [8.648, 3.315, 10.431], [10.086, 8.292, 3.836], [7.364, 8.881, 5.486], [10.336, 3.591, 7.613], [1.162, 1.589, 5.643], [5.043, 9.709, 4.627], [7.308, 3.461, 4.2], [0.36, 10.921, 3.333], [2.835, 8.783, 2.763], [7.351, 6.794, 8.272], [1.425, 8.814, 8.887], [3.38, 9.27, 10.973], [2.584, 0.193, 8.003], [5.116, 4.811, 8.349], [2.676, 3.991, 4.43], [0.033, 2.642, 1.542], [9.152, 6.366, 10.438], [0.77, 5.841, 9.361], [7.262, 7.571, 2.719], [3.668, 6.46, 9.535], [1.479, 0.289, 10.959], [5.548, 9.835, 1.623], [6.13, 1.1, 3.311], [7.232, 8.873, 10.777]], "La": [[2.06, 7.159, 5.91], [9.064, 0.761, 5.502], [9.793, 0.414, 9.226], [5.968, 4.343, 0.886], [4.979, 9.01, 7.764], [9.831, 8.368, 7.21], [3.294, 1.631, 2.225], [1.875, 5.902, 1.844], [8.765, 0.56, 1.543], [5.003, 6.085, 4.323], [5.54, 0.961, 10.336], [10.896, 8.644, 0.714], [10.186, 5.144, 4.051], [4.753, 2.002, 6.292], [2.561, 3.132, 9.739]], "O": [[6.396, 8.295, 4.143], [0.345, 4.213, 2.195], [4.097, 4.096, 5.5], [4.608, 3.146, 8.394], [10.81, 1.331, 2.671], [8.883, 3.337, 3.564], [1.574, 0.934, 9.272], [4.257, 2.721, 0.312], [4.472, 9.444, 2.916], [9.414, 4.632, 6.517], [10.889, 6.318, 10.736], [3.444, 4.423, 2.866], [10.833, 10.997, 0.282], [0.562, 4.292, 8.585], [5.212, 9.522, 11.01], [6.582, 7.91, 9.382], [2.091, 2.338, 4.313], [6.009, 2.849, 3.19], [9.188, 2.898, 8.794], [2.505, 1.372, 6.744], [8.911, 10.654, 7.399], [8.987, 9.261, 5.06], [7.043, 8.937, 1.592], [4.81, 0.5, 4.303], [2.847, 8.126, 1.138], [10.177, 9.792, 2.8], [0.322, 0.157, 5.055], [1.064, 7.174, 8.253], [1.431, 5.128, 4.877], [3.439, 8.171, 9.522], [8.714, 7.906, 0.04], [8.224, 4.959, 10.88], [10.796, 9.364, 8.976], [7.09, 5.067, 4.941], [8.82, 7.133, 3.319], [3.24, 0.014, 0.397], [1.683, 9.581, 10.454], [9.014, 6.579, 8.695], [4.112, 8.574, 5.65], [2.317, 5.552, 10.229], [10.894, 2.283, 6.562], [7.317, 7.745, 6.809], [2.225, 9.628, 7.567], [7.713, 0.555, 3.63], [4.042, 6.139, 7.803], [7.157, 2.493, 10.909], [5.791, 0.495, 1.697], [9.78, 2.501, 0.407], [6.236, 10.159, 5.946], [4.345, 0.185, 8.34], [1.499, 2.035, 0.658], [0.237, 7.375, 2.642], [7.217, 2.728, 5.913], [2.908, 7.27, 3.663], [1.886, 10.267, 2.832], [6.753, 5.151, 7.796], [6.196, 6.215, 2.332], [7.769, 10.586, 10.508], [4.994, 5.393, 10.057], [11.003, 7.647, 5.279]]}}, "run_times": ["melt and quench on the learned potential PET-MAD-S 1.6 (with VASP's single points, to correct its pressure), 6 runs (100 atoms): 4,044 to 7,472 s each on 4 vCPUs (AMD EPYC, Intel Xeon).", "r²SCAN+rVV10 relaxation in VASP, 6 runs (100 atoms): 426 to 933 s each on 16 vCPUs (AMD EPYC).", "r²SCAN response to a field in VASP, 4 runs (100 atoms): 1,415 to 2,165 s each on 16 vCPUs (AMD EPYC, Intel Xeon).", "r²SCAN+rVV10 force constants in VASP, 4 runs (100 atoms): 587 to 1,072 s each on 16 vCPUs (AMD EPYC, Intel Xeon).", "r²SCAN+rVV10 elastic constants in VASP, 6 runs (100 atoms): 1,031 to 2,334 s each on 16 vCPUs (AMD EPYC, Intel Xeon).", "HSE06 levels in VASP, 4 runs (100 atoms): 151 to 404 s each on 16 vCPUs (AMD EPYC, Intel Xeon).", "r²SCAN optical spectrum in VASP, 4 runs (100 atoms): 725 to 1,015 s each on 16 vCPUs (AMD EPYC).", "a step, with no result: 4,207 s on 16 vCPUs (AMD EPYC)."]}